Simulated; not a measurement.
{"formula": "SrYBr5", "space_group": "P2_1/m", "property": "refractive index and optical absorption", "method": {"name": "r²SCAN+rVV10 by independent particles, moved to HSE06's gap, without excitons, local fields, phonons or spin–orbit coupling", "program": "dft", "known_error": "In our tests on 54 crystals with direct gaps over 1.2 eV, it missed the refractive index measured below the gap by 3% on average, while Abbe numbers were about a quarter too high, and absorption near the edge was often only half the measured."}, "notes": ["Local fields would lower the index and the absorption most for light polarised perpendicular to its layers. In our tests on four layered semiconductors, that index less the one within the layers was 0.2 to 0.6 too high, so a large birefringence may be half the real one, and a small one many times too small or of the wrong sign.", "The onsets rest on HSE06's gap, which is too narrow in such halides, and leave out excitons, which lower a real edge and so take back part of that error. In our tests on five, that gap lay from 1.5 eV under the measured edge of absorption to 0.3 above it.", "The remaining notes are on the crystal's structure and ground state.", "The gap of a halide in r²SCAN+rVV10 is typically 25 to 35% too narrow, by our tests."], "caution": "Some of these results are doubtful; see the notes after them.", "structure": {"cell": {"a": 7.846, "b": 4.264, "c": 13.331, "beta": 89.35}, "sites": [["Sr", "2e", 0.0619, 0.25, 0.1511], ["Y", "2e", 0.5768, 0.25, 0.6506], ["Br", "2e", 0.1698, 0.25, 0.9284], ["Br", "2e", 0.3151, 0.25, 0.4857], ["Br", "2e", 0.6425, 0.25, 0.2921], ["Br", "2e", 0.6364, 0.25, 0.8579], ["Br", "2e", 0.9375, 0.25, 0.667]], "relaxed_in": "r²SCAN+rVV10", "starting_structure": "a calculated one from the Alexandria database"}, "values": {"refractive_index_at_long_wavelengths": 1.89, "electronic_permittivity": 3.57, "refractive_index_at_589_nm": 1.93, "refractive_index_at_589_nm_by_polarisation": {"at 32° from a": 1.92, "along b": 1.93, "at 31° from c": 1.95}, "birefringence_at_long_wavelengths": 0.025, "birefringence_at_589_nm": 0.028, "abbe_number": 28, "onset_of_direct_absorption_at_1_per_μm_eV": 4.22, "onset_above_band_gap_eV": 0.07, "onset_of_direct_absorption_at_10_per_μm_eV": 5.07, "direct_absorption_at_589_nm_per_μm": 0, "efficiency_of_an_ideal_solar_cell_0.5_μm_thick_by_direct_absorption_percent": 0.0}, "ground_state": {"method": "r²SCAN+rVV10", "program": "dft", "energy_above_hull_meV_per_atom": 51, "magnetic_order": "none"}, "notes_on_the_results": {"notes": ["Every transition is moved up by 0.75 eV, which makes the least direct gap 4.17 eV, as in HSE06. The band gap in HSE06 is 4.14 eV, and without phonons nothing is absorbed between the two.", "The transition across r²SCAN+rVV10's least direct gap, at Γ, is forbidden or nearly so: its Kane energy 2|p|²/m is under 0.01 eV. The first transition at that point whose mean Kane energy is 1 eV or more lies 1.61 eV higher.", "Some polarisation reaches 1 per μm at 4.19 eV, and at 4.50 eV all of them do, a spread of 0.31 eV. The first polarisation lies at 13° from c and the last along b, 90° apart. In between, the strongest absorption falls back to 1.9 per μm, at 4.44 eV.", "Up to 11 eV, the mean ε₂, smoothed by 0.1 eV, has a peak of 5.3 at 7.7 eV.", "Spin–orbit coupling, which is left out, narrows the band gap by 0.08 eV, and may move the onsets by as much."]}, "run_times": {"this_property": ["HSE06 single point with band energies (14 atoms, 18 k-points, bands at 7 k-points): 19 s on 16 vCPUs (Intel Xeon).", "r²SCAN+rVV10 single point with independent-particle optics (14 atoms, 48 k-points, 24-point k-mesh for the optics, 154 bands, k·p interpolation between the k-points): 1.8 min on 4 vCPUs (Intel Xeon).", "r²SCAN+rVV10 single point with independent-particle optics (14 atoms, 48 k-points, 1 k-point for the optics, 52 empty bands): 32 s on 4 vCPUs (Intel Xeon).", "Together these used 15 vCPU-minutes."]}}